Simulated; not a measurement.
{"formula": "Ba7BiSb2O2", "space_group": "I4/mmm", "property": "optical response and colour of a metal", "method": {"name": "r²SCAN+rVV10", "program": "dft", "known_error": "In our tests on 21 metals, its reflectance near 633 nm missed the measured one by 4 percentage points in the median, but by 19 to 28 in copper, TiN and AuAl₂, and in an earlier test by 38 in VN."}, "notes": ["The spectrum is that of independent particles, without local fields or spin–orbit coupling. The free electrons' damping isn't calculated, but taken as 0.1 eV. The transitions between bands are smeared by 0.1 eV, and their lifetimes, which would smooth peaks and dips, are left out.", "A reflectance is a flat surface's at normal incidence, and the colour is that of its mirror reflection in daylight. They and ε are means over polarisations. The film is free-standing and has that mean ε, and the sunlight is AM1.5G. The sphere is far smaller than the wavelength, and a value for a range is a mean over photon energy.", "The lowest plasmon is taken as the first energy at which ε₁ rises through zero with an ε₂ under 2, or under 5 if that zero is sharp. The strongest peak of energy loss can lie far higher."], "values": {"unscreened_plasma_energy_of_free_electrons_eV": 1.84, "least_unscreened_plasma_energy_over_polarisations_eV": 1.23, "polarisation_of_plasmon_and_onset": "across c", "lowest_plasmon_eV": 1.02, "interband_onset_eV": null, "width_of_clear_window_above_plasmon_eV": 0.0, "reflectance_percent": {"450 nm": 31, "550 nm": 32, "633 nm": 28, "650 nm": 27}, "permittivity_at_633_nm": {"ε1": 9.5, "ε2": 3.3}, "interband_ε2": {"0.5 eV": 13, "0.75 eV": 4.8, "1 eV": 1.7, "1.25 eV": 0.93, "1.5 eV": 0.91, "2 eV": 3.6, "3 eV": 9.0, "5 eV": 5.4}, "colour_CIELAB": {"L*": 63, "a*": -5, "b*": -2, "C*": 5}, "sunlight_absorbed_by_an_opaque_piece_percent": 71, "daylight_through_a_10_nm_film_percent": 51, "width_of_hyperbolic_range_eV": 0.0, "absorption_of_a_small_sphere_in_water_um2_per_um3": {"400 to 700 nm": 9.5, "700 to 1350 nm": 4.8}, "mean_interband_ε2_from_800_to_2500_nm": 3.2}, "structure": {"cell": {"a": 5.334, "c": 28.865}, "sites": [["Ba", "2a", 0, 0, 0], ["Ba", "4e", 0, 0, 0.2009], ["Ba", "8g", 0, 0.5, 0.0964], ["Bi", "2b", 0, 0, 0.5], ["Sb", "4e", 0, 0, 0.3212], ["O", "4e", 0, 0, 0.0946]], "relaxed_in": "r²SCAN+rVV10", "starting_structure": "a calculated one from the Alexandria database"}, "ground_state": {"method": "r²SCAN+rVV10", "program": "dft", "energy_above_hull_meV_per_atom": 17, "magnetic_order": "none"}, "notes_on_the_results": {"notes": ["The free electrons' plasma energy is 1.84 eV (2.1 across c and 1.2 along c). The plasmon is given for light polarised across c, where the crystal conducts best. With the transitions between bands, the lowest plasmon lies at 1.02 eV, where that polarisation's ε₁ rises through zero and ε₂, with the free electrons' part, is 1.8. By axis, the lowest plasmons are: 1.02 eV across c and none under 8 eV (a zero at 0.48 eV is too damped) along c.", "Up to 8 eV, the mean ε₂ of the transitions between bands has a local peak of 9.5 at 3.9 eV. For light polarised across c, the ε₂ of the transitions between bands is already over 1 at 0.3 eV, the lowest energy that is looked at, so no onset is given. It is over 1 at the plasmon, so no clear window, in which it would stay under 1, opens there.", "At 633 nm, depending on the polarisation, it reflects 26% across c and 30% along c, a contrast of 4 points.", "Between 0.5 and 5 eV, a small sphere of it in water absorbs with its most prominent peak at 0.89 eV, where its cross-section for each volume is 29 μm² per μm³ and ε is −3.0 + 2.4i for the polarisation that absorbs most. By 5 eV that cross-section has risen further, to 59. The sphere's plasmon needs ε₁ near −3.5 and a small ε₂.", "From 7.70 eV to 8 eV, the highest that is looked at, ε₁ is negative for one polarisation and positive for another, and that is the widest of several such stretches. But to count as hyperbolic it has to be larger in size than ε₂ in both, and no such range is 0.05 eV wide. Within that stretch it comes nearest at 7.84 eV, where ε is 0.28 + 1.9i across c and −0.81 + 1.7i along c.", "The remaining notes are on the crystal's structure and ground state.", "The ground state's Fermi level lies about 0.7 eV above a gap of about 0.8 eV, with 1 electron between them for every 12 atoms."]}, "run_times": {"this_property": ["r²SCAN+rVV10 single point with independent-particle optics (12 atoms, 144 k-points, 212 bands, k·p interpolation between the k-points): 2.4 min on 4 vCPUs (AMD EPYC)."]}}